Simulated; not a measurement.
{"material": "amorphous Hf₇₇Ge₉Ta₉Si₅ oxide", "family": "optical oxide films and glasses", "design": {"base": "Hf", "second": "Ta", "second_percent": 9, "third": "Si", "third_percent": 5, "fourth": "Ge", "fourth_percent": 9}, "nominal_atomic_percent": {"Ge": 2.96, "Hf": 25.29, "O": 67.16, "Si": 1.64, "Ta": 2.96}, "method": "One cell of this glass, which learned potentials quenched from the melt and DFT then relaxed. One cell's values scatter about the glass's. Springs kept the hot anions from pairing. So fast a quench leaves more disorder than a real glass has, and the composition may really crystallise or unmix. VASP then calculated the cells in r²SCAN+rVV10 at one k-point, without spin. A cell counts as relaxed if no force is over 0.15 eV/Å. A learned potential proposes how the ions follow a strain or a field, and directions in which it slides are pinned. That can leave one cell's modulus a fifth too high. The moduli are Voigt's averages, an upper bound. Neighbours are counted within 1.32 times the cation's usual distance to its three nearest anions, and their means are over the cations. The mean bond length averages each kind of bond's median. The formation energy is from the elements' crystals and molecules, whose runs had their own cutoff and k-meshes, with no correction. The electrons' responses are plain r²SCAN's. The spectrum is of independent electrons on a finer mesh, with the empty bands raised by HSE06's shift. Tauc's line is fitted where α is 30,000 to 200,000 per cm, and no gap is given where it ends well below the cells' lowest transitions. The index is at 633 nm, from ε∞ in a finite field, with that spectrum's dispersion.", "check_against_measurements": {"summary": "Against measurements on dense films and bulk glasses of oxides and oxynitrides, this method's mean error, and its root-mean-square error in a change, were: density 1% low and 5% (45 cases); Young's modulus 18% low and 21% (29 cases); index 1% high and 3% (34 cases); dielectric constant κ 3% low and 37% (76 cases); Tauc gap 13% low and 23% (31 cases, and 1 with no value). Over amorphous materials of all sorts, they were 1% high and 2% for 50 bond lengths, and 1% high and 13% for 53 coordination numbers. No formation energy or thermal conductivity was compared.", "properties": {"density": {"bar": "met", "least_change_taken_as_resolved": "12%"}, "Young's modulus": {"bar": "missed, with an error in a change of 21% (23% among films), against a bar of 11% and 64% for predicting no change", "least_change_taken_as_resolved": "26%"}, "refractive index": {"bar": "missed, with an error in a change of 4.1% among films, against a bar of 3.5% and 19% for predicting no change", "least_change_taken_as_resolved": "7%"}, "dielectric constant κ": {"bar": "missed, with an error in a change of 37% (45% among films), against a bar of 15% and 90% for predicting no change", "least_change_taken_as_resolved": "57%"}, "Tauc gap": {"bar": "missed, with an error in a change of 23%, against a bar of 9% and 39% for predicting no change", "least_change_taken_as_resolved": "26%"}, "mean bond length": {"bar": "missed, with an error in a change of 2.7% among films, against a bar of 2% and 22% for predicting no change", "least_change_taken_as_resolved": "4%"}, "mean coordination number": {"bar": "missed, with an error in a change of 13% (15% among films), against a bar of 10% and 69% for predicting no change", "least_change_taken_as_resolved": "17%"}}}, "atoms_in_the_cell": {"Ge": 3, "Hf": 25, "O": 68, "Si": 1, "Ta": 4}, "density_g_per_cm3": 8.503, "youngs_modulus_gpa": 107.236, "mean_coordination": 6.03, "mean_bond_length_angstrom": 2.062, "formation_energy_ev_per_atom": -3.425, "static_dielectric_constant": 16.505, "refractive_index": 2.045, "tauc_gap_ev": 5.093, "bulk_modulus_gpa": 70.911, "shear_modulus_gpa": 42.965, "electronic_dielectric_constant": 4.057, "hse06_gap_between_levels_at_gamma_ev": 4.878, "failures": [], "structure_from_the_learned_potential": {"cubic_cell_side_angstrom": 10.879, "positions_angstrom": {"Ge": [[6.186, 9.095, 10.428], [10.255, 9.534, 9.563], [4.237, 8.986, 7.047]], "Hf": [[7.63, 3.526, 7.535], [0.272, 5.971, 3.453], [9.054, 3.282, 4.609], [3.984, 6.547, 10.676], [2.408, 8.442, 2.656], [1.934, 5.348, 8.563], [8.738, 8.892, 3.976], [9.159, 0.632, 6.695], [2.941, 0.74, 1.213], [0.875, 2.98, 2.078], [6.022, 10.721, 2.415], [4.497, 3.56, 0.873], [9.939, 5.979, 6.476], [5.179, 3.567, 4.46], [9.47, 0.965, 1.218], [2.513, 9.087, 10.087], [3.053, 6.025, 5.614], [6.625, 1.629, 10.464], [5.859, 1.096, 6.619], [7.663, 4.858, 2.073], [3.24, 0.332, 4.71], [1.49, 2.969, 5.616], [4.434, 3.621, 8.145], [0.121, 0.37, 3.923], [2.338, 0.977, 8.351]], "O": [[6.541, 6.305, 2.677], [5.728, 3.325, 6.528], [8.549, 4.302, 9.212], [10.083, 7.028, 4.854], [0.678, 1.769, 9.276], [3.942, 10.653, 2.849], [9.898, 2.115, 3.064], [2.053, 6.764, 3.981], [2.312, 3.237, 7.798], [7.082, 9.922, 3.856], [0.414, 7.875, 2.372], [2.474, 7.154, 9.255], [10.349, 2.986, 0.649], [8.572, 5.923, 0.36], [7.315, 10.484, 6.828], [8.634, 6.815, 7.973], [3.195, 9.78, 8.158], [4.63, 10.335, 5.986], [4.401, 3.152, 2.784], [9.278, 9.765, 8.108], [6.635, 3.618, 0.899], [3.061, 0.34, 10.166], [5.77, 8.349, 7.617], [4.33, 7.878, 2.935], [4.982, 1.528, 4.78], [10.551, 7.873, 10.149], [2.125, 9.779, 1.091], [6.834, 1.867, 8.338], [9.621, 10.183, 0.121], [6.283, 9.186, 1.264], [6.347, 4.951, 8.385], [1.22, 4.195, 3.597], [7.451, 8.131, 9.594], [9.835, 10.146, 5.305], [0.959, 9.999, 9.047], [1.736, 9.932, 4.059], [5.049, 2.847, 9.901], [4.985, 1.265, 1.013], [0.807, 0.943, 1.807], [9.356, 4.778, 3.22], [3.724, 5.442, 7.462], [7.951, 8.077, 5.789], [3.428, 4.726, 10.005], [8.374, 4.715, 6.073], [10.705, 4.244, 5.639], [1.891, 1.767, 3.93], [8.83, 7.668, 2.31], [7.124, 3.656, 3.738], [4.543, 8.517, 10.164], [0.145, 5.616, 1.402], [3.221, 3.894, 5.364], [2.606, 7.479, 0.84], [1.166, 6.04, 6.798], [6.381, 10.653, 9.739], [0.205, 4.617, 9.202], [9.64, 10.34, 2.781], [7.48, 0.931, 1.535], [4.71, 5.666, 4.343], [4.234, 1.551, 7.742], [4.298, 5.543, 1.628], [5.991, 6.256, 10.562], [9.457, 2.362, 7.812], [2.004, 0.973, 6.308], [10.464, 1.726, 5.453], [2.537, 2.765, 0.968], [3.485, 7.882, 6.009], [8.679, 1.762, 10.306], [7.831, 1.938, 5.816]], "Si": [[4.956, 6.415, 2.9]], "Ta": [[10.079, 7.171, 0.99], [7.632, 8.649, 7.479], [10.171, 2.974, 9.57], [7.525, 5.991, 9.533]]}}, "structure_relaxed_by_dft": {"cubic_cell_side_angstrom": 10.838, "positions_angstrom": {"Ge": [[6.122, 9.071, 10.408], [10.169, 9.505, 9.541], [4.172, 8.94, 7.022]], "Hf": [[7.592, 3.497, 7.52], [0.226, 6.043, 3.525], [9.039, 3.245, 4.616], [3.913, 6.536, 10.63], [2.422, 8.437, 2.647], [1.949, 5.295, 8.476], [8.668, 8.836, 3.989], [9.127, 0.591, 6.664], [2.887, 0.766, 1.195], [0.819, 3.051, 2.105], [5.986, 10.743, 2.423], [4.48, 3.554, 0.853], [10.002, 5.801, 6.661], [5.207, 3.544, 4.433], [9.449, 0.928, 1.212], [2.41, 9.047, 10.042], [3.088, 5.986, 5.542], [6.628, 1.638, 10.419], [5.85, 1.062, 6.587], [7.708, 4.849, 2.064], [3.237, 0.353, 4.681], [1.509, 2.965, 5.579], [4.45, 3.616, 8.089], [0.12, 0.336, 3.901], [2.336, 0.996, 8.324]], "O": [[6.539, 6.28, 2.601], [5.74, 3.283, 6.486], [8.418, 4.219, 9.276], [10.08, 6.933, 5.047], [0.76, 1.925, 9.297], [3.898, 10.611, 2.81], [9.876, 2.098, 3.047], [2.083, 6.737, 3.914], [2.324, 3.243, 7.761], [7.057, 9.931, 3.851], [0.415, 7.915, 2.416], [2.444, 7.116, 9.184], [10.286, 3.107, 0.618], [8.577, 5.973, 0.345], [7.282, 10.416, 6.809], [8.574, 6.77, 7.965], [3.08, 9.717, 8.106], [4.595, 10.296, 5.979], [4.432, 3.137, 2.761], [9.226, 9.675, 8.058], [6.647, 3.635, 0.896], [3.048, 0.345, 10.12], [5.691, 8.315, 7.642], [4.344, 7.861, 2.881], [5.02, 1.484, 4.71], [10.662, 7.876, 10.11], [2.068, 9.766, 1.087], [6.814, 1.828, 8.301], [9.476, 10.017, 0.183], [6.276, 9.192, 1.285], [6.304, 4.938, 8.332], [1.204, 4.219, 3.673], [7.38, 8.094, 9.566], [9.792, 10.056, 5.277], [0.883, 10.116, 9.052], [1.743, 9.897, 4.064], [5.069, 2.865, 9.851], [4.96, 1.296, 0.995], [0.765, 0.984, 1.743], [9.403, 4.714, 3.221], [3.748, 5.438, 7.417], [7.79, 8.017, 5.721], [3.384, 4.696, 9.945], [8.376, 4.669, 6.096], [10.656, 4.116, 5.711], [1.875, 1.76, 3.876], [8.883, 7.452, 2.457], [7.147, 3.658, 3.725], [4.458, 8.52, 10.172], [0.205, 5.619, 1.41], [3.278, 3.839, 5.355], [2.518, 7.459, 0.823], [1.283, 5.95, 6.661], [6.331, 10.627, 9.714], [0.008, 4.71, 8.705], [9.582, 10.285, 2.761], [7.457, 0.971, 1.53], [4.747, 5.627, 4.29], [4.229, 1.543, 7.71], [4.248, 5.529, 1.608], [5.925, 6.249, 10.539], [9.42, 2.3, 7.8], [2.015, 0.986, 6.274], [10.43, 1.665, 5.432], [2.503, 2.808, 1.012], [3.492, 7.855, 5.913], [8.727, 1.68, 10.236], [7.808, 1.898, 5.79]], "Si": [[4.96, 6.392, 2.85]], "Ta": [[10.104, 7.165, 1.003], [7.559, 8.572, 7.433], [10.11, 3.011, 9.512], [7.463, 5.974, 9.521]]}}, "run_times": ["melt and quench on the learned potential PET-MAD-S 1.6 (with VASP's single points, to correct its pressure), 6 runs (97 to 101 atoms): 4,997 to 13,358 s each on 4 vCPUs (AMD EPYC, Intel Xeon).", "r²SCAN+rVV10 relaxation in VASP, 6 runs (97 to 101 atoms): 838 to 4,391 s each on 16 vCPUs (AMD EPYC, Intel Xeon).", "r²SCAN response to a field in VASP, 4 runs (97 to 101 atoms): 1,027 to 2,447 s each on 16 vCPUs (AMD EPYC, Intel Xeon).", "r²SCAN+rVV10 force constants in VASP, 4 runs (97 to 101 atoms): 886 to 1,942 s each on 16 vCPUs (AMD EPYC, Intel Xeon).", "r²SCAN+rVV10 elastic constants in VASP, 6 runs (97 to 101 atoms): 1,751 to 4,437 s each on 16 vCPUs (AMD EPYC).", "HSE06 levels in VASP, 4 runs (97 to 101 atoms): 177 to 385 s each on 16 vCPUs (AMD EPYC, Intel Xeon).", "r²SCAN optical spectrum in VASP, 4 runs (97 to 101 atoms): 836 to 1,036 s each on 16 vCPUs (AMD EPYC, Intel Xeon)."]}